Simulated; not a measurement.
{"formula": "Na6ZnSn2", "space_group": "C2/m", "property": "Mössbauer parameters", "of": {"nucleus": "119Sn"}, "method": {"name": "r²SCAN", "program": "dft", "known_error": "In our tests its isomer shifts missed 27 measured ones by 0.12 mm/s on average, and its splittings were typically a quarter off, and too large for tin(II)."}, "notes": ["The parameters are for atoms at rest. Velocities are for the γ ray of 23.87 keV. The splitting has the sign of eQVzz, for the excited level's tabulated quadrupole moment Q of −132 mb (Stone, IAEA, INDC(NDS)-0833, 2021).", "The isomer shift is against CaSnO₃ or SnO₂, from the density at the nucleus by a straight line that is fitted to the measured shifts of 27 sites. How well it ranks similar crystals hasn't been tested.", "Spin–orbit coupling is left out, which can move the gradients at and beside Sn. In our tests it moved some heavy elements' by next to nothing, and Bi's in Bi₂Se₃ by over half."], "caution": "The crystal's structure or ground state is in some doubt; see the notes after the results.", "structure": {"cell": {"a": 10.017, "b": 5.459, "c": 9.329, "beta": 98.34}, "sites": [["Na", "4i", 0.1743, 0, 0.5916], ["Na", "4i", 0.2929, 0, 0.9305], ["Na", "4i", 0.4701, 0, 0.2729], ["Zn", "2a", 0, 0, 0], ["Sn", "4i", 0.145, 0, 0.2496]], "relaxed_in": "r²SCAN", "starting_structure": "a measured one from the Crystallography Open Database"}, "values": {"sites": {"Sn": {"isomer_shift_mm_per_s": 1.93, "quadrupole_splitting_mm_per_s": 0.27, "Vzz_1e21_V_per_m2": -3.23, "asymmetry": 0.25, "Vzz_axis": "along b"}}}, "ground_state": {"method": "r²SCAN", "program": "dft", "energy_above_hull_meV_per_atom": 0, "magnetic_order": "none"}, "notes_on_the_results": {"notes": ["By Löwdin's projections, Sn's valence shell holds 1.66 s and 4.10 p electrons, of which the p orbital along the axis of Vzz holds 1.42 electrons, and the two across it 1.34 each on average. These counts move charge from anions to cations, so they compare only between sites with like neighbours, and to about 0.03 electron. In our tests an imbalance of under 0.2 electron followed the gradient poorly. In a few test crystals an s electron was worth about +3.6 mm/s of shift, and a p electron −0.4.", "The remaining notes are on the crystal's structure and ground state.", "In r²SCAN, a gap as narrow as this crystal's is often half the real one, or less."]}, "run_times": {"this_property": ["r²SCAN single point with electric field gradients (9 atoms, 160 k-points): 15 s on 4 vCPUs (AMD EPYC).", "r²SCAN single point (9 atoms, 160 k-points): 20 s on 4 vCPUs (AMD EPYC).", "Together these used 2.3 vCPU-minutes."]}}